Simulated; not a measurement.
{"formula": "Au3SnP7", "space_group": "P2_1/m", "property": "surface energy and band edges", "of": {"face": "(0 0 1)", "termination": "3 Au, with 3 P at 0.15 Å beneath it as cut"}, "method": {"name": "r²SCAN on a slab, with HSE06 for the band edges that are marked so", "program": "dft", "known_error": "In our tests on ten faces, ionisation energies were on average 0.4 eV off in HSE06 and 0.8 in r²SCAN, and up to 1.1 and 1.7 too low (MgO), and seven faces' affinities 0.3 and 0.4 eV off on average, and up to 0.9 and 1.2; the surface energy is untested."}, "notes": ["The cut breaks 8.6 Au–P (2.43 to 2.47 Å) bonds per nm², for the two new faces together.", "The slab is bare and stoichiometric. A learned potential (PET-OMat) chose its cut and starting positions, from which r²SCAN relaxed it, with its middle held. A reconstruction may have been missed.", "The values leave out spin–orbit coupling."], "caution": "Some of these results are doubtful; see the notes after them.", "values": {"surface_energy_J_per_m2": 0.51, "ionisation_energy_eV": 4.58, "electron_affinity_eV": 4.46, "ionisation_energy_hse06_eV": 4.72, "electron_affinity_hse06_eV": 4.25, "gap_at_face_eV": 0.12, "tensile_surface_stress_averaged_over_directions_N_per_m": -0.4, "outer_atoms_move_out_from_slab_middle_A": {"Au": -0.42}}, "structure": {"cell": {"a": 6.331, "b": 11.06, "c": 6.449, "beta": 108.72}, "sites": [["Au", "2e", 0.0715, 0.25, 0.3157], ["Au", "4f", 0.3146, 0.6, 0.6881], ["Sn", "2e", 0.69, 0.25, 0.9585], ["P", "2e", 0.2635, 0.25, 0.7146], ["P", "4f", 0.1653, 0.0788, 0.8337], ["P", "4f", 0.2004, 0.5882, 0.2908], ["P", "4f", 0.2812, 0.0917, 0.195]], "relaxed_in": "r²SCAN", "starting_structure": "a calculated one from the Materials Project", "slab": {"atoms": 66, "thickness_A": 18.3, "surface_cell": {"a": 6.33, "b": 11.06, "gamma": 90.0}}}, "ground_state": {"method": "r²SCAN", "program": "dft", "energy_above_hull_meV_per_atom": 0, "magnetic_order": "none"}, "notes_on_the_results": {"notes": ["HSE06 was run on a mesh that is coarse for a slab with no gap, so its band edges are less sure.", "The remaining notes are on the crystal's structure and ground state.", "In r²SCAN, a gap as narrow as this crystal's is often half the real one, or less."]}, "run_times": {"this_property": ["The learned potential PET-OMat, first guess at the structure, which DFT may not use (22 atoms): 13 s on 4 vCPUs (AMD EPYC).", "The learned potential PET-OMat, screening and relaxations of candidate slabs, 3 runs (at most 128 atoms): from 73 s (1 face) to 5.7 min (13 faces) on 16 vCPUs (AMD EPYC), summing to 8.5 min.", "r²SCAN relaxation in a fixed cell, 12 runs (cell with vacuum): from 31 s (44 atoms, 8 k-points, 6 steps) to 3.0 min (88 atoms, 20 k-points, 5 steps) on 16 vCPUs (AMD EPYC), summing to 14 min.", "r²SCAN single point, 19 runs: from 12 s (22 atoms, 100 k-points) to 4.5 min (88 atoms, 48 k-points, cell with vacuum) on 16 vCPUs (AMD EPYC), summing to 20 min.", "r²SCAN single point with band energies, 2 runs (cell with vacuum): 97 s (66 atoms, 45 k-points, bands at 14 k-points) and 6.3 min (88 atoms, 48 k-points, bands at 17 k-points) on 16 vCPUs (AMD EPYC).", "r²SCAN single point with band energies, 2 runs (22 atoms, bands at 1 k-point): 22 s (48 k-points) and 25 s (40 k-points) on 4 vCPUs (AMD EPYC).", "HSE06 single point with band energies, 3 runs (22 atoms, 40 k-points): from 41 s (bands at 4 k-points) to 44 s (bands at 9 k-points) on 32 vCPUs (AMD EPYC), summing to 2.1 min.", "HSE06 single point, 4 runs (cell with vacuum): from 78 s (22 atoms, 16 k-points) to 3.9 min (44 atoms, 8 k-points) on 16 vCPUs (AMD EPYC), summing to 10 min.", "Together these used 17 vCPU-hours.", "These runs were for 4 cuts of its faces together."]}}